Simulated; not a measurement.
{"formula": "MnTi3O8", "space_group": "P6_3mc", "property": "orbital make-up of the electronic states", "method": {"name": "r²SCAN+U (U = 1.7 eV on Mn and 1.4 eV on Ti), with Löwdin's projections of the states", "program": "our DFT code", "known_error": "In our tests on eleven compounds of Cr to Ni, VASP's U, which acts on other orbitals than our DFT code's, gave the d states 1 to 9 points more of the valence edge, in one made the lowest empty state another band's, and moved the d states' centre up by up to 0.4 eV and the anion's p down by up to 0.6 in the five where those were compared, while another choice of orbitals often changes a share by 10 to 60% of itself."}, "notes": ["Our DFT code projects the states on free atoms' orbitals, made orthogonal by Löwdin's method, and our own script averages over energy, so counts and shares are approximate.", "A shell's centre is the mean energy of the middle 80% of its filled states, over all its element's atoms, and its marks are the means around their 10% and 90% points. Its count includes its share of the bonds, so a formally empty shell has one too.", "What a shell has below the lowest energy that is counted, as in the 2s bands of N, O and F, is left out, so its count can be short.", "Energies are from the valence-band top, and states are counted down to −12 eV. A shell may have gaps between its marks, so its centre is a mean and needn't be a level. Weight in a distant band can pull a mark far out, and the centre too.", "The U lowers the filled states of the shell that it acts on and raises the empty ones, so these figures depend on its size.", "The shares of the highest filled and the lowest empty state are means over any states that are degenerate with them. Those within 0.3 eV can differ, since a flatter band nearby can outweigh that state.", "The rest of the states lies in shells that aren't named, such as most elements' outer s, or in no orbital, as between the atoms. Most metals' empty p shells aren't projected on, so their neighbours' counts and shares take in part of that weight.", "The remaining notes are on the crystal's structure and ground state.", "In our tests on oxides, the gap in r²SCAN with a U missed measured ones by 0.5 eV on average, and was about as often too wide as too narrow.", "r²SCAN+U can choose the wrong magnetic order, or give one to a crystal that really has none."], "values": {"filled_shells": {"Mn 3d": {"electrons_per_atom": 4.8, "centre_eV": -3.58, "lower_mark_eV": -5.2, "upper_mark_eV": -0.9}, "Ti 3d": {"electrons_per_atom": 1.9, "centre_eV": -3.15, "lower_mark_eV": -4.7, "upper_mark_eV": -1.2}, "O 2p": {"electrons_per_atom": 4.9, "centre_eV": -2.42, "lower_mark_eV": -4.5, "upper_mark_eV": -0.6}}, "shares_within_0.3_eV_of_the_valence_band_top_percent": {"O 2p": 90, "Mn 3d": 5, "Ti 3d": 3, "the rest": 2}, "shares_within_0.3_eV_of_the_conduction_band_bottom_percent": {"Mn 3d": 34, "Ti 3d": 31, "O 2p": 30, "the rest": 4}, "shares_of_the_highest_filled_state_percent": {"O 2p": 86, "Mn 3d": 11, "Ti 3d": 1, "the rest": 2}, "shares_of_the_lowest_empty_state_percent": {"Ti 3d": 36, "Mn 3d": 31, "O 2p": 29, "the rest": 4}, "other_spins_edge_below_the_valence_band_top_eV": 0.14, "other_spins_edge_above_the_conduction_band_bottom_eV": 0.41, "top_and_bottom_have_opposite_spins": false}, "structure": {"cell": {"a": 5.908, "c": 8.728}, "sites": [["Mn", "2b", "1/3", "2/3", 0], ["Ti", "6c", 0.1667, 0.8333, 0.2766], ["O", "2a", 0, 0, 0.1702], ["O", "2b", "1/3", "2/3", 0.3876], ["O", "6c", 0.1738, 0.8262, 0.8774], ["O", "6c", 0.4726, 0.5274, 0.1381]], "relaxed_in": "r²SCAN+U (U = 1.7 eV on Mn and 1.4 eV on Ti)", "starting_structure": "a calculated one from the Alexandria database"}, "ground_state": {"method": "r²SCAN+U", "program": "our DFT code", "energy_above_hull_meV_per_atom": 101, "magnetic_order": "ferromagnetic"}, "run_times": {"this_property": ["Our DFT code, r²SCAN+U single point with density of states (24 atoms, 75 k-points, 847-point k-mesh for the density of states, spin-polarised): 54 s on 16 vCPUs (AMD EPYC)."]}}